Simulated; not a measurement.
{"property": "capture of carriers at a defect's level", "host": "wurtzite GaN", "formula": "GaN", "space_group": "P6_3mc", "defect": "Al on a site of Ga next to an interstitial Ga", "symbol": "Al_Ga–Ga_i", "level": "(+2/+1)", "series": ["Capture at the levels of Al_Ga–Ga_i in wurtzite GaN", "Capture at the (+2/+1) level of Al_Ga in wurtzite GaN, alone and with a neighbouring defect", "Capture at the (+2/+1) level of Ga_i in wurtzite GaN, alone and with a neighbouring defect"], "method": "Every value is calculated by DFT, and not measured, in our plane-wave PAW DFT code. Each is under its method's name: the screened hybrid HSE06; DD-r²SCAN, which is r²SCAN with a share of 1/ε∞ = 0.184 of unscreened exact exchange; the middle-range hybrid HISS; or plain r²SCAN, whose gap is too narrow. The cell has 156 sites, on r²SCAN's lattice, with one mean-value k-point and smooth cutoffs centred on 480 eV (HSE06 and HISS) and 510 eV (DD-r²SCAN and r²SCAN). Each charge's start came from a search of many sites, shapes and spins in r²SCAN and HSE06, on an earlier build. HSE06 relaxed those starts. To find two states that a downhill path joins, one charge's structure is then given the other charge and relaxed. Each method relaxed both states at those spins, and followed each along the line through the minima, with closed shells kept unpolarised. Lower electronic states were searched for at both minima's structures, and not at the other points. The points take a looser SCF tolerance than the default, which moved a test's energy by under 0.2 meV. Where the carrier leaves its orbital on the defect, the difference of the two curves is extended as a straight line. Levels have Kumagai and Oba's correction (Phys. Rev. B 89, 195205), and count from that method's own band edges. The ions beyond the cell are added, as a second vibration that a point charge displaces, to the relaxation energies, Huang–Rhys factors, light, barriers and cross-sections. Cross-sections follow Alkauskas, Yan and Van de Walle (Phys. Rev. B 90, 075202), on each method's anharmonic curves. All take HSE06's electron–phonon coupling with the bands within 26 meV of the edge, uncorrected for the cell's charge, and a point charge's Sommerfeld factor at HSE06's harmonic mean mass. That analysis is by our own code. There is no spin–orbit coupling, dispersion term, vibrational entropy or narrowing of the gap by vibrations.", "lab_check": {"result": "This kind missed most of the marks that were set before it was compared with measurements. Only its levels passed. The figures are HSE06's, mostly for Si, Ge and GaN, and no gate oxide or silicon nitride was checked.", "levels": "Passed in HSE06 and DD-r²SCAN, and missed in the other two. 55 of 57 were found, and missed by 0.13 eV on average (10% of the gap), and by up to 0.67. DD-r²SCAN's missed by 0.13, HISS's by 0.18 and r²SCAN's by 0.28. Differences within a host missed by 0.14 eV, which is 90% of their mean size, though those over 0.2 eV had the right sign in 93% of pairs. The only three in oxides (Ga₂O₃ and ZnO) were all about 0.4 eV too shallow (34 to 71% of their depth). HSE06's gaps of GaN and AlN are 8% too narrow, and the other hybrids' 5 to 16% too wide. Oxides' gaps may be further off.", "relaxation_energies": "Missed. 20 were too large by 0.17 eV on average (53% of the measured mean), as an offset and not a factor, and the other hybrids' were larger still. In GaN about 0.07 eV of that comes from how the measured ones are defined. Changes within a host were good to 28%, and those over 0.1 eV had the right sign in 96% of pairs. Ten phonon energies were 37% too low, largely as they leave out the ions beyond the cell.", "light": "Missed. All 16 energies were too low, by 0.45 eV on average (17%; DD-r²SCAN's missed by 12% and HISS's by 11%) and by up to 1.3 in ZnO, though changes over 0.2 eV within a host all had the right sign. Ten widths in GaN were within 11% on average, but their order was unreliable.", "cross_sections": "Missed badly. 30 of 44 got a value. The 16 that release under three times their relaxation energy were off by a median factor of 10, and by up to 10⁵. The other 14 were off by a median factor of about 6,000, and by up to 10¹⁰ or more, nearly all too low, as were all 7 at attractive centres.", "barriers": "Missed. The cross-sections' own had a value for only 11, which missed by 0.02 eV on average, or as much as their size. Of the 16 classical barriers on the curves, 8 were under 0.1 eV, and the rest were 0.12 to 2.3 eV. So a high barrier or a small cross-section here doesn't show that the real capture is slow."}, "known_error": "A random sample, of 69 levels of 25 defects, was repeated in HSE06 in a cell about twice as large, at one k-point. In gaps over 2 eV the levels moved by 0.3% of the gap on average, the relaxation energies by 1.5% of their mean and the barriers by 5% of theirs. In narrower gaps those were 1.3%, 7% and 27%, the last mostly in a few cases. Cross-sections typically moved under twofold, but at worst by over 10⁵ (in Ge). By the later, fuller set of those repeats, about one in nine distances between the minima, and one in seven Huang–Rhys factors, moved by 10% or more. Searching 26 crossings in all coordinates changed their barriers by about 20% of their mean, and lowered 5 by over 0.1 eV. In a small cell, VASP's HSE06 repeated 172 sums of the two relaxation energies to 0.3% of their mean in the wider gaps, and to 0.5% in the narrower. In one more it ended in another electronic state, and was 55% higher. A barrier that rests on an extended curve is rough. Searching 61 defects again, with three times the random moves, found a lower state at 7 of their 183 stable charges (4%).", "definitions": "Q is the mass-weighted distance along the straight line from the higher charge's minimum (x = 0) to the lower's (x = 1). A charge's relaxation energy is its energy at the other's structure above its own minimum. Its phonon energy is from the cell's curvature along Q about that minimum, and its Huang–Rhys factor counts the phonons in its relaxation. A barrier on the curves is the least classical energy at which the two states meet, with the carrier at its band's edge. Tunnelling or a crossing off the line can make a real activation energy far lower, and a repulsive centre's field adds to it. Marcus's is (released − λ)²/4λ, for the mean relaxation energy λ, where the two are within twofold. A capture is inverted if it releases more than the final charge's relaxation energy. Light's energies are vertical ones, between the level and that band's edge. They're given where they lie in the gap and both charges keep the carrier on the defect, and don't show that it glows. A width is at half height, for a Gaussian. It takes one vibration along the line for all those in the cell, and so is narrower than they would give wherever soft and stiff ones both take part. A cross-section is for direct capture by many phonons alone, into one final structure, and is the coefficient over √(3kT/m), with the density-of-states mass. It leaves out capture through excited or hydrogen-like states, other vibrations, Auger capture and light, so a real one can be far larger. The carrier is taken to be in its band, though many oxides trap holes by themselves. A host's atom between the sites, with an empty site beside it, has sometimes just swung aside by about 1 Å, with its bonds whole. A small v is a vacancy.", "notes_with_values_in_HSE06_unless_they_name_another_method": ["Some of these results are doubtful; see the notes after them."], "band_gap_eV": {"HSE06": 3.21, "DD-r²SCAN": 3.69, "HISS": 4.06, "r²SCAN": 2.36}, "level_above_valence_band_eV": {"HSE06": 2.02, "DD-r²SCAN": 2.27, "HISS": 2.38, "r²SCAN": 1.5}, "distance_between_the_minima_u½Å": {"HSE06": 5.55, "DD-r²SCAN": 5.36, "HISS": 3.82, "r²SCAN": 5.43}, "longest_move_of_an_atom_Å": {"HSE06": 0.56, "DD-r²SCAN": 0.55, "HISS": 0.42, "r²SCAN": 0.54}, "part_of_each_relaxation_energy_from_ions_beyond_the_cell_eV": 0.14, "states": [{"charge": 2, "net_spin_μB": 1, "structure_in_HSE06": "One Ga lies between the sites, with 3 N at 1.94 to 1.96 Å and 6 Ga at 2.41 to 2.53 Å. One Al lies on a 4-fold site of Ga, with 4 N at 1.89 to 1.92 Å. Those two atoms are 3.85 Å apart.", "relaxation_energy_eV": {"HSE06": 0.89, "DD-r²SCAN": 0.91, "HISS": 0.97, "r²SCAN": 0.8}, "phonon_energy_meV": {"HSE06": 16, "DD-r²SCAN": 16, "HISS": 20, "r²SCAN": 16}, "Huang_Rhys_factor": {"HSE06": 48.0, "DD-r²SCAN": 48.0, "HISS": 43.0, "r²SCAN": 43.0}}, {"charge": 1, "net_spin_μB": 0, "structure_in_HSE06": "One Ga lies between the sites, with 3 N at 1.90 to 2.09 Å and 6 Ga at 2.26 to 2.70 Å. One Al lies on a 4-fold site of Ga, with 4 N at 1.86 to 1.90 Å. Those two atoms are 3.52 Å apart. Of the host's other atoms, these have drawn apart: Ga–N from 1.95 to 3.15 Å.", "relaxation_energy_eV": {"HSE06": 0.95, "DD-r²SCAN": 0.99, "HISS": 1.04, "r²SCAN": 0.78}, "phonon_energy_meV": {"HSE06": 20, "DD-r²SCAN": 21, "HISS": 26, "r²SCAN": 19}, "Huang_Rhys_factor": {"HSE06": 42.0, "DD-r²SCAN": 42.0, "HISS": 36.0, "r²SCAN": 36.0}}], "electron_capture": {"reaction": "Al_Ga–Ga_i(+2) + e⁻ → Al_Ga–Ga_i(+1)", "centre": "attractive", "energy_released_eV": {"HSE06": 1.2, "DD-r²SCAN": 1.42, "HISS": 1.68, "r²SCAN": 0.87}, "barrier_rests_on_an_extended_curve_in": "HSE06 and r²SCAN", "barrier_on_the_curves_eV": {"HSE06": 0.04, "r²SCAN": 0.0}, "Marcus's_barrier_eV": {"HSE06": 0.02, "DD-r²SCAN": 0.06, "HISS": 0.11, "r²SCAN": 0.0}, "emitted_light_eV": {"HSE06": 0.25, "DD-r²SCAN": 0.43, "HISS": 0.64, "r²SCAN": 0.08}, "its_width_at_0_K_eV": {"DD-r²SCAN": 0.31, "HISS": 0.39}, "absorbed_light_that_frees_the_carrier_eV": {"HSE06": 2.09, "DD-r²SCAN": 2.33, "HISS": 2.65, "r²SCAN": 1.67}, "doubts_on_the_cross_section": "A value over 2.1e-13 cm² passes what s-wave scattering allows at 300 K, so it only shows that the capture is very fast.", "direct_multiphonon_cross_section_at_300_K_cm²": {"HSE06": 1.6e-12, "DD-r²SCAN": 2e-13, "HISS": 4.8e-14, "r²SCAN": 4.5e-12}, "its_range_among_the_hybrids_in_decades": 1.5, "in_HSE06": {"coupling_eV_per_u½Å": 0.086, "coupling_taken_at": "Al_Ga–Ga_i(+1)", "Sommerfeld_factor_at_300_K": 15.0, "coefficient_at_300_K_cm³_per_s": 4.2e-05, "cross_section_cm²": {"150 K": 2.6e-12, "450 K": 1.2e-12}, "its_activation_energy_near_300_K_eV": -0.02}}, "hole_capture": {"reaction": "Al_Ga–Ga_i(+1) + h⁺ → Al_Ga–Ga_i(+2)", "centre": "repulsive", "energy_released_eV": {"HSE06": 2.02, "DD-r²SCAN": 2.27, "HISS": 2.38, "r²SCAN": 1.5}, "Marcus's_barrier_eV": {"HSE06": 0.33, "DD-r²SCAN": 0.46, "HISS": 0.47, "r²SCAN": 0.16}, "emitted_light_eV": {"HSE06": 1.13, "DD-r²SCAN": 1.36, "HISS": 1.41, "r²SCAN": 0.69}, "its_width_at_0_K_eV": {"HSE06": 0.36, "DD-r²SCAN": 0.37, "HISS": 0.41, "r²SCAN": 0.35}, "absorbed_light_that_frees_the_carrier_eV": {"HSE06": 2.96, "DD-r²SCAN": 3.26, "HISS": 3.42, "r²SCAN": 2.28}, "direct_multiphonon_cross_section_at_300_K_cm²": {"HSE06": 2.1e-23, "DD-r²SCAN": "under 1e-24", "HISS": "under 1e-24", "r²SCAN": 1.2e-20}, "in_HSE06": {"coupling_eV_per_u½Å": 0.011, "coupling_taken_at": "Al_Ga–Ga_i(+1)", "Sommerfeld_factor_at_300_K": 0.0056, "coefficient_at_300_K_cm³_per_s": 2.1e-16, "cross_section_cm²": {"150 K": "under 1e-24", "450 K": 3.5e-22}, "its_activation_energy_near_300_K_eV": 0.17}}, "agreement_between_methods": {"the_level_lies": {"in the gap's upper half": "HSE06, DD-r²SCAN, HISS and r²SCAN"}, "the_lower_barrier_on_the_curves_is": {"the electron's": "HSE06, DD-r²SCAN, HISS and r²SCAN"}, "the_electron's_capture_is": {"inverted": "HSE06, DD-r²SCAN, HISS and r²SCAN"}, "the_hole's_capture_is": {"inverted": "HSE06, DD-r²SCAN, HISS and r²SCAN"}, "range_of_λ_among_the_hybrids_as_percent_of_its_mean": 9}, "atoms_in_HSE06": {"orbital_that_takes_the_carrier": "By Löwdin's projections at x = 0.4 and one k-point, which can make like atoms differ, it has 28% on Ga1 (mostly s), 12% on N4 (mostly p), 9% on N8 (mostly p), 9% on N7 (mostly p) and 6% on Ga2 (mostly p), and 7% on the half of the atoms that is furthest from the defect.", "bonds_and_near_distances_that_change_most_Å_from_+2_to_+1": ["Ga2–N4 2.346 → 3.147", "Ga7–Ga1 2.535 → 2.700", "Ga2–Ga1 2.413 → 2.263", "Ga3–Ga1 2.450 → 2.585", "N6–Ga1 1.955 → 2.089", "N5–Ga1 1.953 → 2.087"], "columns": "atom | place at x = 0, in Å from the defect's middle | move to x = 1, in Å | moments at x = 0 and 1, in μB | Bader charges likewise", "nearest_atoms": ["Ga1 | -1.57 -0.91 -0.66 | 0.32 0.18 0.05 | 0.29 0.00 | 1.12 0.81", "Al1 | 1.57 0.91 0.66 | -0.01 -0.01 0.10 | 0.01 0.00 | 2.48 2.48", "N1 | 1.54 2.68 0.03 | -0.01 -0.02 0.02 | 0.00 0.00 | -1.88 -1.88", "N2 | 3.10 0.00 0.02 | -0.02 0.00 0.02 | 0.00 0.00 | -1.88 -1.88", "N3 | 1.55 0.90 2.56 | 0.06 0.03 0.10 | 0.01 0.00 | -1.87 -1.87", "N4 | -0.03 -0.02 0.13 | -0.01 -0.01 0.56 | 0.08 0.00 | -1.84 -1.90", "N5 | -1.62 -2.72 0.05 | 0.04 0.04 -0.04 | 0.06 0.00 | -1.69 -1.70", "N6 | -3.17 -0.03 0.05 | 0.05 0.01 -0.04 | 0.06 0.00 | -1.69 -1.70", "Ga2 | 0.03 0.01 -2.22 | -0.14 -0.08 -0.24 | 0.04 0.00 | 1.60 1.42", "Ga3 | -3.28 0.02 -2.14 | 0.05 0.00 0.05 | 0.03 0.00 | 1.63 1.66", "Ga4 | -1.63 -2.85 -2.15 | 0.03 0.04 0.05 | 0.03 0.00 | 1.63 1.66", "Ga5 | 0.14 -1.95 0.83 | 0.00 -0.04 0.11 | 0.00 0.00 | 1.64 1.64", "Ga6 | -1.62 1.10 0.83 | -0.04 0.02 0.11 | 0.00 0.00 | 1.64 1.65", "Ga7 | -3.37 -1.94 0.80 | 0.08 0.05 -0.07 | 0.00 0.00 | 1.65 1.67", "N7 | 0.01 -1.89 -2.66 | 0.01 -0.11 -0.15 | 0.08 0.00 | -1.65 -1.68", "N8 | -1.63 0.95 -2.66 | -0.09 0.06 -0.15 | 0.08 0.00 | -1.65 -1.68"]}, "curves_in_HSE06": {"columns": "x | Q in u½Å | the cell's energy in eV above its own minimum, of Al_Ga–Ga_i(+2) | of Al_Ga–Ga_i(+1). Brackets mark a point that the curve leaves out, as one charge's electrons are changing their state there or before it, and a dash one that wasn't obtained.", "points": ["-0.90 | -4.99 | 2.699 | (3.860)", "-0.75 | -4.16 | 1.480 | (2.626)", "-0.56 | -3.13 | 0.635 | (1.746)", "-0.45 | -2.49 | 0.338 | (1.414)", "0.00 | 0.00 | 0.000 | 0.804", "0.20 | 1.11 | 0.031 | 0.612", "0.40 | 2.22 | 0.109 | 0.403", "0.60 | 3.33 | 0.241 | 0.203", "0.80 | 4.44 | 0.447 | 0.056", "1.00 | 5.55 | 0.745 | 0.000", "1.32 | 7.36 | 1.459 | 0.172", "1.60 | 8.87 | 2.312 | 0.627", "1.87 | 10.36 | 3.445 | 1.443", "2.12 | 11.76 | (4.873) | 2.674"]}, "host_crystal": {"primitive_cell_Å": ["3.1839 0.0000 0.0000", "-1.5920 2.7574 0.0000", "0.0000 0.0000 5.1846"], "supercell_matrix": [[3, -1, 1], [-2, -3, 2], [1, -2, -2]], "nearest_image_Å": 12.6, "means_over_directions_in_r²SCAN": {"optical_permittivity": 5.43, "static_permittivity": 9.95, "mean_longitudinal_optical_phonon_meV": 91}, "masses_of_one_band_and_valley_in_HSE06": {"electron": {"density_of_states": 0.2, "harmonic_mean": 0.2}, "hole": {"density_of_states": 1.4, "harmonic_mean": 0.51}}}, "notes_on_the_results": {"notes_with_values_in_HSE06_unless_they_name_another_method": ["Al_Ga–Ga_i(+2) is never the lowest charge if another defect of the same atoms counts at +3 (a negative U), by at least 0.24 eV: +3 and +1 are equal at 2.26 eV from the valence band's edge."]}, "run_times": ["HSE06 relaxation and search for lower electronic states in our DFT code, 3 runs (157 atoms): 21 to 32 s each on one H100.", "HSE06 in our DFT code: both charges' relaxations, the points of both curves, and the searches for lower electronic states (157 atoms): 205 s on one H100.", "HSE06 relaxation of the perfect supercell, and band edges in the primitive cell, in our DFT code (156 atoms): 19 s on one H200.", "HSE06 electron–phonon couplings with the band edges in our DFT code (157 atoms): 121 s on one H100.", "DD-r²SCAN in our DFT code: both charges' relaxations, the points of both curves, and the searches for lower electronic states (157 atoms): 202 s on one H100.", "DD-r²SCAN relaxation of the perfect supercell, and band edges in the primitive cell, in our DFT code (156 atoms): 17 s on one H200.", "HISS in our DFT code: both charges' relaxations, the points of both curves, and the searches for lower electronic states (157 atoms): 200 s on one H100.", "HISS relaxation of the perfect supercell, and band edges in the primitive cell, in our DFT code (156 atoms): 28 s on one H200.", "r²SCAN in our DFT code: both charges' relaxations, the points of both curves, and the searches for lower electronic states (157 atoms): 940 s on 32 vCPUs (AMD EPYC 9755).", "r²SCAN relaxation of the perfect supercell, and band edges in the primitive cell, in our DFT code (156 atoms): 12 s on one H200."]}